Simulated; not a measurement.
{"formula": "Y4GeO8", "space_group": "Pnma", "property": "spin–orbit splittings at the band edges", "method": {"name": "r²SCAN with spin–orbit coupling", "program": "dft", "known_error": "In our tests on 11 semiconductors with no atom heavier than tellurium, r²SCAN's split-off energies were typically 5% under the measured ones (in Carrier and Wei, arXiv:cond-mat/0403409), while its gaps are usually too narrow, and its spin splittings have had only one test against measurement (Sakano et al., arXiv:1205.3005)."}, "notes": ["The bands, and so the gap, were made self-consistent with spin–orbit coupling, with no atom moved.", "The crystal has an inversion, which with time reversal keeps every level twofold, so no band's spins are split.", "Coordinates of k are in the reciprocal axes of the conventional cell.", "The remaining notes are on the crystal's structure and ground state.", "The gap in r²SCAN is typically 20 to 30% too narrow, by our tests."], "structure": {"cell": {"a": 18.201, "b": 7.098, "c": 5.438}, "sites": [["Y", "4c", 0.0202, 0.25, 0.0251], ["Y", "4c", 0.2157, 0.25, 0.0289], ["Y", "8d", 0.0975, 0.0067, 0.531], ["Ge", "4c", 0.3205, 0.25, 0.491], ["O", "4c", 0.1215, 0.25, 0.2767], ["O", "4c", 0.1214, 0.25, 0.7764], ["O", "4c", 0.3356, 0.25, 0.8132], ["O", "4c", 0.4016, 0.25, 0.3114], ["O", "8d", 0.0095, 0.5258, 0.2575], ["O", "8d", 0.2261, 0.5557, 0.8645]], "relaxed_in": "r²SCAN", "starting_structure": "a guess, made by putting other elements into another crystal's structure, and relaxing or resizing it with learned potentials"}, "values": {"r²SCAN_gap_without_the_coupling_eV": 4.0, "r²SCAN_gap_with_the_coupling_eV": 4.0, "valence_top_at": "near k = (0, 0.25, 0)", "conduction_bottom_at": "Γ", "valence_spin_splitting_meV": 0, "valence_spin_splitting_coefficient_α_eV_Å": 0, "conduction_spin_splitting_meV": 0, "conduction_spin_splitting_coefficient_α_eV_Å": 0}, "ground_state": {"method": "r²SCAN", "program": "dft", "energy_above_hull_meV_per_atom": 0, "magnetic_order": "none"}, "notes_on_the_results": {"notes": ["Without the coupling, neither edge is a threefold level that lies clear of the other bands, so no split-off energy is given."]}, "run_times": {"this_property": ["r²SCAN+SOC single point with band energies (52 atoms, 16 k-points, with a search for the band edges over many further k-points): 68 s on 16 vCPUs (AMD EPYC)."]}}